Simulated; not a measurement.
{"formula": "InMoOF2", "space_group": "P4/mmm", "property": "relaxed structure and formation energy", "method": {"name": "r²SCAN+U (U = 2.7 eV on Mo)", "program": "our DFT code", "known_error": "On oxides and halides with a U in our tests, it missed measured formation enthalpies by 0.03 eV per atom and volumes by 1% on average. Its competing phases and elements may have used one too. Put on one zero, their energies agreed within 0.13 meV per atom in nine of ten, but about one magnetic run in fifty ended in another state."}, "notes": ["The hull is built from a list of measured and predicted phases of these elements, in the same method. Most of those were relaxed by a learned potential and then loosely by DFT, which in a few left the potential's cell as it was.", "The energies of the metals with a U, and of O₂, F₂ and Cl₂, each have a shift that is fitted to measured formation enthalpies.", "In our tests on fluorides of Cr and Co, the method favoured the metal's higher valence by about 0.2 eV per metal atom, which bears on the energy above the hull.", "The formation energy is relative to tetragonal In, Mo's fitted energy, O₂'s fitted energy and F₂'s fitted energy.", "Our list of phases has no other structure of this formula, so none was compared.", "In r²SCAN+U, our DFT code puts Mo₂O₃, of which our lists have no measured sample, 0.2 eV per Mo below a mixture of Mo and MoO₂, with the metal at its fitted energy. VASP, whose U acts on other orbitals, puts it 0.1 eV above. So the energy of a reaction in which trivalent Mo changes its valence is unsure by a few tenths of an eV per Mo, which can bear on the energy above the hull. The U also works against Mo–Mo bonds, and removes the pairs of MoO₂'s measured structure.", "Its gap is called direct or indirect in the zone of the magnetic cell, which is twice as large as the crystal's primitive cell and folds its bands.", "The gap in r²SCAN+U may be too narrow, but a U on Mo or W can also open a gap in a crystal that is really a metal.", "r²SCAN+U can choose the wrong magnetic order, or give one to a crystal that really has none."], "caution": "Some of these results are doubtful; see the notes after them.", "structure": {"cell": {"a": 4.263, "c": 4.103}, "sites": [["In", "1a", 0, 0, 0], ["Mo", "1d", 0.5, 0.5, 0.5], ["O", "1c", 0.5, 0.5, 0], ["F", "2e", 0, 0.5, 0.5]], "relaxed_in": "r²SCAN+U (U = 2.7 eV on Mo)", "before_relaxation": {"source": "a calculated one from the Alexandria database", "space_group": "P4/mmm", "cell": {"a": 4.292, "c": 4.25}, "sites": [["In", "1a", 0, 0, 0], ["Mo", "1d", 0.5, 0.5, 0.5], ["O", "1c", 0.5, 0.5, 0], ["F", "2e", 0, 0.5, 0.5]]}}, "values": {"formation_energy_eV_per_atom": -1.911, "energy_above_hull_meV_per_atom": 251, "band_gap_eV": 1.05, "gap_is_direct": false, "least_direct_gap_eV": 1.45, "density_g_per_cm3": 5.9, "volume_Å3_per_atom": 14.91, "magnetic_order": "antiferromagnetic", "kind_of_order_is_decided_in_this_method": true, "net_moment_μB_per_formula_unit": 0.0, "dimensions_of_bonding": 3, "is_polar": false, "nearest_neighbours_Å": {"Mo–O": 2.05, "Mo–F": 2.13, "In–F": 2.96}, "neighbours": {"In": "8 F at 2.96 Å [distorted InF₈ cube]", "Mo": "2 O at 2.05 Å and 4 F at 2.13 Å [MoO₂F₄ octahedron]", "O": "2 Mo at 2.05 Å (180° apart)", "F": "2 Mo at 2.13 Å (180° apart) and 4 In at 2.96 Å"}, "shortest_distances_of_other_pairs_Å": {"In–O": 3.01, "In–Mo": 3.65}, "lowest_mixture_of_other_formulas": [{"formula": "InOF", "space_group": "Fddd", "share_of_atoms": 0.6, "formation_energy_eV_per_atom": -2.36, "structure_is_from": "the Materials Project"}, {"formula": "MoF3", "space_group": "R-3c", "share_of_atoms": 0.267, "formation_energy_eV_per_atom": -2.795, "structure_is_from": "the Materials Project"}, {"formula": "Mo", "share_of_atoms": 0.133}], "energy_above_that_mixture_meV_per_atom": 251}, "notes_on_the_results": {"notes": ["DFT reaches this structure both by itself and after a learned potential has taken the relaxation's first steps. No distortion of lower symmetry was looked for, except any that an order of spins or orbitals brings, so the crystal may be unstable against one.", "Through its 8 F, In shares faces with 2 In, edges with 4 In and 8 Mo, and corners with 8 In. Through its 2 O and 4 F, Mo shares edges with 8 In, and corners with 6 Mo (Mo–O/F–Mo 180°).", "The lowest calculated mixture of competing phases rests on the fitted energy of Mo, with which that metal's compounds are usually off by 0.1 eV for each of its atoms, and seldom by over 0.3. Alloys and other metal-rich compounds of Mo are left out in r²SCAN+U, and one of them might lower the mixture.", "Occupations of the d shells' natural orbitals, out of 1 for each spin, with U = 2.7 eV on Mo: Mo, majority 0.99, 0.98 × 2, 0.29, 0.18 and minority 0.25, 0.17 × 2, 0.15, 0.07."]}, "run_times": {"relaxation_and_ground_state": ["The learned potential PET-MAD, first guess at the structure, which DFT may not use (5 atoms): 13 s on 4 vCPUs (AMD EPYC).", "Our DFT code, r²SCAN+U single point, 18 runs (spin-polarised): from 6 s (5 atoms, 160 k-points, light settings) to 20 s (5 atoms, 576 k-points) on 4 vCPUs (AMD EPYC), summing to 3.1 min.", "Our DFT code, r²SCAN+U search for the lowest filling of the orbitals (5 atoms, 36 k-points, spin-polarised, light settings): 44 s on 4 vCPUs (AMD EPYC).", "Our DFT code, r²SCAN+U relaxation, 5 runs (spin-polarised): from 10 s (5 atoms, 108 k-points, 4 steps) to 18 s (5 atoms, 490 k-points, 7 steps) on 4 vCPUs (AMD EPYC), summing to 69 s.", "Our DFT code, r²SCAN+U relaxation, 2 runs (spin-polarised): 8 s (10 atoms, 7×7×7 k-mesh, 2 steps) and 11 s (20 atoms, 32 k-points, 6 steps) on 16 vCPUs (AMD EPYC).", "Our DFT code, r²SCAN+U single point (5 atoms, 150 k-points, light settings): 6 s on 4 vCPUs (AMD EPYC).", "Our DFT code, r²SCAN+U single point with band energies (10 atoms, 7×7×7 k-mesh, bands at 61 k-points, spin-polarised): 8 s on 16 vCPUs (AMD EPYC).", "Our DFT code, r²SCAN+U single point with band energies, 2 runs (10 atoms, 7×7×7 k-mesh, spin-polarised): 12 s (bands at 24 k-points) and 14 s (bands at 10 k-points) on 4 vCPUs (AMD EPYC).", "Together these used 30 vCPU-minutes."]}}